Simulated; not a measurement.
{"material": "amorphous SiO₂/largely crystalline HfO₂ with an oxide layer of 75% Yb and 25% Ba", "family": "dipole layers between amorphous silica and largely crystalline hafnia", "design": {"dopant": "Ba", "codopant": "Yb", "share": 75}, "added_cations_1e14_per_cm2": {"Ba": 1.81, "Yb": 5.44}, "method": "Learned potentials made this structure. NEP89 quenched the two films, and PET-MAD relaxed them, and then, with every mass set to 25 u, melted the middle of the stack at 5000 K, held it at 3200 K for 4.5 ps, cooled it to 1400 K in 9 ps and then to 100 K, and relaxed it. r²SCAN in VASP at 420 eV (PAW, Γ point, dipole correction) then relaxed it for up to 12 steps, towards 0.12 eV/Å. Atoms tagged 0 stayed where the potentials put them, and those tagged 2 moved as one body. A threshold shift is the vacuum step of a blank, which is the same stack with a layer of HfO₂, less this stack's. The learned potential is poor for open 4f shells, so it melted Lu in place of Yb, and only the DFT relaxation tells the two apart. There Yb is trivalent, with its 4f electrons held in the core, so their levels are left out of the gap. Our DFT code has no PAW file of Eu, Gd or Yb with 4f in the core, so VASP calculated these cells. The undoped ones are our DFT code's.", "check_against_measurements": "This method missed its check: for six elements, differences between mean shifts were 0.32 V off, where 0.25 was allowed and predicting no change gives 0.44. That supports a large change's direction, and not its size. The other quantities are unchecked. No measured shift was compared for Ba. No measured shift was compared for Yb.", "limits": "There is no silicon channel, gate metal or fixed charge, and the layer was put at the interface by hand. The potentials have no explicit long-range electrostatics. PET-MAD's energies favour large dipoles more than r²SCAN's do, so it probably exaggerates differences between layers. The slab's free faces can set its gap. The melt's height is fixed by an assumed volume for each oxide, which the added thickness mostly repeats.", "note": "This is one small glass. Its step scatters from glass to glass by 0.6 to 1.2 V, depending on the layer, so only the mean of many is a prediction. A state's shares are of its weight inside VASP's PAW spheres, and another division would give other shares.", "zero_of_the_shifts": "The blank only adds HfO₂ to HfO₂, which should shift nothing, yet its vacuum step lies 0.26 ± 0.05 V from that of the stack with no layer, for an unknown cause. So the zero of these shifts is unsure by about that much, and those from the blank were mostly more negative than the measured ones.", "threshold_shift_of_all_cells_V": {"mean": -0.688, "standard_error": 0.084, "cells": 128, "mean_from_the_stack_with_no_layer": -0.423}, "r2SCAN": {"vacuum_step_hafnia_less_silica_eV": -0.58, "slab_gap_eV": 4.238, "highest_filled_state_shares": {"Si": 0.0, "O": 0.9, "Hf": 0.02, "Yb": 0.07, "Ba": 0.0}, "lowest_empty_state_shares": {"Si": 0.0, "O": 0.13, "Hf": 0.86, "Yb": 0.01, "Ba": 0.0}, "threshold_shift_V": -0.686, "largest_force_left_eV_per_angstrom": 0.335, "dopants": {"Ba": {"effective_coordination_number": 3.95, "oxygen_bond_angstrom": 2.637, "share_of_its_oxygens_on_Si": 0.64, "share_of_its_oxygens_on_Hf": 0.55}, "Yb": {"effective_coordination_number": 4.96, "oxygen_bond_angstrom": 2.192, "share_of_its_oxygens_on_Si": 0.56, "share_of_its_oxygens_on_Hf": 0.52}}, "Si_O_Si_bridges": 40, "oxygens_on_one_Si": 16, "O_O_bonds": 0}, "structure_from_the_learned_potentials": {"cell_angstrom": [10.5, 10.5, 29.0], "elements": "Si O Si O O O O O O Si O O Si O O O Si O O O Si O O O Si O O O O O Si O Si Si Si Si Si Si O O O O O Si Si O O O Si O O Si O Si Si O O Si O Si O O O O Si O O O O O Si O O O O Hf O O O O Hf O O Hf O Hf Hf O O O O O Hf O Hf O Hf O Hf Hf Hf O Hf O Hf O Hf O Hf O O Hf O O Hf O Hf O O O O O O Hf Hf Hf Hf O O O O Hf O O O O O O O O O Hf O O O O O O O Yb O O Yb O O Yb Yb O Ba O Yb Yb Ba", "tags": "1101011001111011100000001111101011110001110010010010100110011011100100011222211212221212111121121112121222112221121122111211122112222222111122121111111111111111111", "positions_angstrom": [[0.667, 0.427, 14.551], [10.383, 1.514, 15.477], [9.562, 9.841, 6.368], [7.163, 9.055, 10.44], [8.583, 8.67, 5.76], [2.086, 1.238, 14.148], [9.957, 2.569, 11.513], [3.155, 3.699, 7.923], [9.185, 4.072, 5.663], [3.381, 8.53, 11.749], [0.046, 5.107, 11.023], [3.092, 0.858, 9.515], [7.192, 7.598, 9.623], [2.905, 9.26, 7.656], [2.595, 8.917, 10.336], [5.604, 3.434, 9.536], [3.339, 9.828, 9.116], [1.441, 1.63, 7.359], [7.373, 2.01, 5.843], [2.531, 6.176, 7.373], [7.741, 3.559, 6.294], [5.068, 5.57, 7.653], [2.299, 7.861, 5.432], [6.284, 1.317, 8.114], [2.648, 2.607, 13.406], [1.309, 3.093, 9.682], [8.567, 6.824, 10.147], [3.83, 6.989, 11.815], [9.043, 6.578, 12.728], [8.574, 0.166, 7.385], [5.751, 9.915, 10.586], [7.752, 3.458, 7.95], [8.387, 6.048, 14.186], [6.823, 2.609, 8.988], [4.661, 5.918, 10.9], [8.338, 2.858, 11.516], [7.122, 0.737, 6.858], [2.515, 6.272, 5.755], [0.587, 4.054, 7.379], [1.816, 3.268, 12.151], [4.867, 4.653, 11.855], [3.54, 5.516, 9.776], [2.121, 0.061, 5.455], [1.067, 1.28, 5.79], [6.985, 1.724, 14.223], [4.037, 5.784, 5.279], [10.129, 0.573, 5.456], [4.853, 9.332, 11.868], [3.575, 5.255, 8.207], [0.416, 9.106, 6.88], [5.779, 2.737, 14.615], [7.108, 8.424, 6.459], [8.09, 4.454, 11.379], [5.492, 5.781, 6.092], [1.964, 9.177, 6.33], [5.744, 0.966, 10.842], [4.916, 9.422, 9.27], [1.657, 3.068, 8.095], [7.347, 8.009, 8.018], [0.648, 3.59, 11.085], [5.936, 6.692, 10.161], [6.373, 9.893, 6.3], [2.645, 9.116, 13.02], [2.979, 3.828, 14.377], [9.047, 5.764, 11.318], [0.985, 2.749, 5.081], [1.237, 5.369, 5.207], [7.903, 2.137, 10.145], [6.233, 7.219, 5.826], [6.572, 4.59, 5.766], [0.334, 4.105, 5.778], [7.755, 1.749, 15.669], [9.925, 2.206, 18.025], [2.325, 8.209, 22.099], [0.562, 3.276, 23.914], [4.074, 7.095, 22.385], [5.819, 5.689, 21.9], [0.474, 7.107, 20.281], [2.479, 6.326, 15.656], [7.578, 0.469, 23.851], [5.754, 7.942, 19.515], [4.069, 3.28, 23.912], [0.568, 0.466, 23.857], [4.067, 1.844, 22.387], [2.023, 1.214, 18.029], [0.574, 7.092, 22.392], [8.811, 10.424, 19.746], [7.565, 3.278, 23.91], [7.641, 1.455, 20.228], [5.771, 2.891, 18.971], [0.369, 4.771, 19.461], [4.626, 9.362, 15.535], [9.316, 4.428, 23.487], [2.454, 7.452, 18.104], [6.15, 4.533, 20.007], [2.312, 0.432, 21.902], [9.25, 5.943, 19.752], [8.004, 4.366, 19.951], [5.685, 0.79, 19.628], [2.315, 4.427, 23.487], [2.226, 6.238, 19.598], [5.817, 2.96, 22.092], [6.973, 6.175, 16.858], [4.066, 5.719, 23.853], [0.563, 1.842, 22.385], [4.08, 8.527, 23.914], [2.78, 4.516, 16.375], [7.49, 7.069, 20.327], [5.818, 4.429, 23.481], [7.573, 8.528, 23.912], [5.824, 8.212, 22.09], [6.043, 2.672, 16.91], [0.978, 1.853, 20.314], [9.316, 5.688, 21.906], [1.139, 3.118, 18.745], [5.956, 0.727, 17.571], [9.326, 9.68, 23.483], [9.327, 8.21, 22.098], [2.763, 4.563, 18.54], [8.816, 10.146, 17.7], [8.762, 6.434, 17.886], [0.578, 8.525, 23.919], [4.245, 3.221, 16.641], [2.368, 0.271, 19.776], [0.172, 0.436, 17.346], [7.569, 1.844, 22.381], [5.826, 9.677, 23.482], [5.13, 5.909, 15.862], [4.079, 6.951, 20.303], [5.821, 0.435, 21.9], [7.564, 5.721, 23.859], [7.573, 7.095, 22.386], [4.07, 0.469, 23.855], [2.315, 2.956, 22.102], [9.322, 0.435, 21.895], [2.31, 5.684, 21.904], [0.972, 3.845, 16.722], [3.922, 1.592, 20.3], [4.321, 9.661, 19.485], [5.859, 5.899, 18.638], [0.568, 5.717, 23.864], [2.325, 9.678, 23.487], [7.014, 9.559, 19.748], [9.316, 2.962, 22.094], [7.789, 2.226, 12.892], [7.056, 5.261, 13.853], [3.94, 1.93, 12.706], [6.06, 8.083, 17.478], [7.394, 4.186, 16.843], [6.686, 9.801, 16.224], [0.949, 9.818, 15.744], [10.403, 10.407, 13.269], [3.922, 7.622, 16.498], [7.974, 7.251, 15.269], [6.418, 0.212, 14.121], [4.197, 10.44, 13.795], [9.399, 3.333, 16.153], [9.502, 5.143, 14.938], [10.301, 10.022, 11.03], [0.411, 10.023, 19.264], [4.19, 2.375, 10.604], [5.124, 4.655, 14.002], [0.189, 7.292, 16.289]]}, "structure_after_r2SCAN": {"cell_angstrom": [10.5, 10.5, 29.0], "elements": "Si O Si O O O O O O Si O O Si O O O Si O O O Si O O O Si O O O O O Si O Si Si Si Si Si Si O O O O O Si Si O O O Si O O Si O Si Si O O Si O Si O O O O Si O O O O O Si O O O O Hf O O O O Hf O O Hf O Hf Hf O O O O O Hf O Hf O Hf O Hf Hf Hf O Hf O Hf O Hf O Hf O O Hf O O Hf O Hf O O O O O O Hf Hf Hf Hf O O O O Hf O O O O O O O O O Hf O O O O O O O Yb O O Yb O O Yb Yb O Ba O Yb Yb Ba", "tags": "1101011001111011100000001111101011110001110010010010100110011011100100011222211212221212111121121112121222112221121122111211122112222222111122121111111111111111111", "positions_angstrom": [[0.452, 0.632, 14.462], [10.274, 1.879, 15.271], [9.562, 9.841, 6.368], [7.157, 9.019, 10.453], [8.583, 8.67, 5.76], [1.861, 1.273, 13.849], [9.964, 2.724, 11.552], [3.155, 3.699, 7.923], [9.185, 4.072, 5.663], [3.447, 8.394, 11.726], [0.13, 5.212, 10.871], [3.079, 0.763, 9.646], [7.196, 7.592, 9.597], [2.905, 9.26, 7.656], [2.717, 8.701, 10.275], [5.556, 3.422, 9.494], [3.362, 9.774, 9.134], [1.441, 1.63, 7.359], [7.373, 2.01, 5.843], [2.531, 6.176, 7.373], [7.741, 3.559, 6.294], [5.068, 5.57, 7.653], [2.299, 7.861, 5.432], [6.284, 1.317, 8.114], [2.546, 2.702, 13.376], [1.317, 3.079, 9.669], [8.645, 6.866, 9.928], [3.954, 6.872, 11.93], [9.115, 6.836, 12.428], [8.574, 0.166, 7.385], [5.766, 9.899, 10.593], [7.752, 3.458, 7.95], [8.25, 6.278, 13.799], [6.81, 2.62, 8.983], [4.727, 5.819, 10.889], [8.354, 2.988, 11.458], [7.122, 0.737, 6.858], [2.515, 6.272, 5.755], [0.587, 4.054, 7.379], [1.883, 3.453, 12.077], [4.798, 4.519, 11.818], [3.555, 5.57, 9.767], [2.121, 0.061, 5.455], [1.067, 1.28, 5.79], [6.757, 2.205, 14.114], [4.037, 5.784, 5.279], [10.129, 0.573, 5.456], [4.862, 9.262, 11.86], [3.575, 5.255, 8.207], [0.416, 9.106, 6.88], [5.686, 3.357, 14.493], [7.108, 8.424, 6.459], [8.144, 4.579, 11.206], [5.492, 5.781, 6.092], [1.964, 9.177, 6.33], [5.713, 0.941, 10.915], [4.957, 9.435, 9.249], [1.657, 3.068, 8.095], [7.347, 8.009, 8.018], [0.67, 3.668, 11.036], [5.983, 6.636, 10.161], [6.373, 9.893, 6.3], [2.556, 9.018, 12.884], [2.713, 3.795, 14.513], [9.124, 5.851, 11.12], [0.985, 2.749, 5.081], [1.237, 5.369, 5.207], [7.876, 2.189, 10.15], [6.233, 7.219, 5.826], [6.572, 4.59, 5.766], [0.334, 4.105, 5.778], [7.533, 2.228, 15.586], [9.66, 2.667, 17.853], [2.124, 8.944, 21.853], [0.362, 4.011, 23.668], [3.873, 7.831, 22.14], [5.619, 6.424, 21.654], [0.359, 7.784, 20.049], [2.732, 6.552, 15.286], [7.378, 1.204, 23.605], [5.606, 8.674, 19.332], [3.869, 4.015, 23.666], [0.368, 1.202, 23.611], [3.867, 2.58, 22.141], [1.805, 1.91, 17.825], [0.373, 7.828, 22.146], [8.615, 11.244, 19.509], [7.365, 4.014, 23.664], [7.416, 2.237, 20.001], [5.59, 3.658, 18.742], [0.186, 5.437, 19.339], [4.404, 9.864, 15.514], [9.116, 5.163, 23.241], [2.224, 7.704, 17.716], [5.966, 5.303, 19.77], [2.112, 1.167, 21.656], [9.119, 6.69, 19.531], [7.816, 5.15, 19.67], [5.476, 1.551, 19.426], [2.115, 5.163, 23.241], [2.022, 6.742, 19.375], [5.617, 3.695, 21.846], [7.032, 6.879, 16.679], [3.866, 6.454, 23.607], [0.363, 2.577, 22.139], [3.88, 9.263, 23.668], [2.553, 4.9, 16.241], [7.306, 7.786, 20.082], [5.618, 5.164, 23.235], [7.373, 9.263, 23.666], [5.624, 8.947, 21.844], [5.992, 3.45, 16.727], [0.722, 2.511, 20.119], [9.116, 6.423, 21.66], [0.773, 3.734, 18.561], [5.644, 1.514, 17.39], [9.126, 10.416, 23.237], [9.127, 8.945, 21.852], [2.512, 4.951, 18.375], [8.595, 10.756, 17.516], [8.786, 7.24, 17.67], [0.378, 9.26, 23.673], [4.503, 4.592, 16.308], [2.217, 0.975, 19.577], [0.025, 0.91, 17.212], [7.369, 2.579, 22.135], [5.626, 10.413, 23.236], [5.482, 6.942, 15.408], [3.877, 7.634, 20.037], [5.621, 1.171, 21.654], [7.364, 6.456, 23.613], [7.373, 7.83, 22.14], [3.87, 1.204, 23.609], [2.114, 3.691, 21.856], [9.122, 1.17, 21.65], [2.11, 6.419, 21.658], [0.591, 4.543, 16.582], [3.71, 2.334, 20.064], [4.106, 10.388, 19.28], [5.66, 6.605, 18.347], [0.367, 6.452, 23.618], [2.125, 10.413, 23.241], [6.822, 10.343, 19.543], [9.116, 3.698, 21.848], [7.696, 2.529, 12.845], [6.808, 5.825, 13.311], [3.893, 2.032, 12.785], [6.062, 8.782, 17.356], [7.418, 4.857, 16.611], [6.526, 10.566, 16.215], [0.797, 10.166, 15.759], [10.123, 10.362, 13.364], [3.964, 8.037, 16.378], [8.167, 7.415, 14.982], [6.173, 0.698, 14.087], [4.099, 10.548, 13.626], [9.248, 3.705, 15.848], [9.266, 5.136, 14.338], [10.483, 9.224, 11.348], [0.252, 10.676, 19.11], [4.207, 2.407, 10.679], [4.93, 5.328, 14.011], [0.18, 7.58, 15.827]]}, "run_times": ["melt and quench of 2 cells with the learned potential PET-MAD, 64 runs (163 atoms): 3,443 to 9,035 s each on 4 vCPUs (AMD EPYC, Intel Xeon).", "r²SCAN relaxation in VASP, 128 runs (163 atoms): 1,469 to 5,126 s each on 16 vCPUs (AMD EPYC, Intel Xeon).", "HSE06 single point in VASP, 4 runs (163 atoms): 1,320 to 2,649 s each on 16 vCPUs (AMD EPYC, Intel Xeon)."]}